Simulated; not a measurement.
{"formula": "PmAgCr2O8", "space_group": "I-4m2", "property": "effective masses", "method": {"name": "r²SCAN without spin–orbit coupling or phonons, as the bare bands' conductivity masses, averaged over each edge's carriers at 300 K", "program": "Our DFT code and BoltzTraP2 26.3.1"}, "notes": ["A carrier's mass is the harmonic mean over directions.", "The distance to the next band is the least at one k-point, among the states within 0.1 eV of the edge.", "A density-of-states mass gives the effective density of states at 300 K, and can lie under the conductivity mass where a band isn't parabolic.", "Real 4f levels, which are left out, can lie within the gap, and then take the place of a band edge.", "The remaining notes are on the crystal's structure and ground state.", "Pm is calculated as trivalent, with its 4f electrons held in the core, so their moment and levels are left out. Its PAW file is pslibrary's, regenerated with an added f projector that was set by agreement with VASP.", "The gap in r²SCAN is typically 20 to 30% too narrow, by our tests."], "caution": "Some of these results are doubtful; see the notes after them.", "values": {"electron_mass_mₑ": 1.6, "electron_masses_by_direction_mₑ": {"in the ab plane": 1.5, "along c": 1.7}, "electron_density_of_states_mass_mₑ": 1.5, "effective_density_of_conduction_states_at_300_K_per_cm3": 4.6e+19, "conduction_bottom_at": "Γ", "distance_to_the_next_conduction_band_eV": 0.18, "hole_mass_mₑ": 4.9, "hole_masses_by_direction_mₑ": {"in the ab plane": 4.6, "along c": 5.5}, "hole_density_of_states_mass_mₑ": 3.7, "effective_density_of_valence_states_at_300_K_per_cm3": 1.8e+20, "valence_top_at": "Γ", "distance_to_the_next_valence_band_eV": 0.23}, "structure": {"cell": {"a": 7.246, "c": 6.387}, "sites": [["Ag", "2a", 0, 0, 0], ["Pm", "2c", 0, 0.5, 0.25], ["Cr", "2b", 0, 0, 0.5], ["Cr", "2d", 0, 0.5, 0.75], ["O", "8i", 0.1841, 0, 0.6491], ["O", "8i", 0.323, 0, 0.0875]], "relaxed_in": "r²SCAN", "starting_structure": "a calculated one from the Alexandria database"}, "ground_state": {"method": "r²SCAN", "program": "our DFT code", "energy_above_hull_meV_per_atom": 0, "magnetic_order_without_4f_moments": "none"}, "notes_on_the_results": {"notes": ["The gap of these bands, 1.50 eV, is well under HSE06's, 2.63, so their edges may be other states than the real ones, or have other shapes."], "on_the_method": {"known_error": "We have no test on bands as narrow as its holes', whose masses depend strongly on the functional, and whose real carriers often hop as small polarons."}}, "run_times": {"this_property": ["Our DFT code, r²SCAN single point with band energies, 3 runs (12 atoms, 4×4×4 k-mesh): from 17 s (bands at 40 k-points) to 39 s (bands at 70 k-points) on 4 vCPUs (Intel Xeon), summing to 77 s.", "Our DFT code, r²SCAN single point with band energies, 2 runs (12 atoms, 4×4×4 k-mesh, bands at 320 k-points): 16 to 18 s each on 16 vCPUs (Intel Xeon).", "BoltzTraP2, band interpolation and Boltzmann transport (12 atoms, 6 bands, 107 irreducible k-points): 10 s on 4 vCPUs (Intel Xeon).", "Together these used 15 vCPU-minutes."]}}